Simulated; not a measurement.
{"material": "amorphous SiO₂/largely crystalline HfO₂ with an oxide layer of 50% Be and 50% Zr", "family": "dipole layers between amorphous silica and largely crystalline hafnia", "design": {"dopant": "Zr", "codopant": "Be", "share": 50}, "added_cations_1e14_per_cm2": {"Be": 3.63, "Zr": 3.63}, "method": "Learned potentials made this structure. NEP89 quenched the two films, and PET-MAD relaxed them, and then, with every mass set to 25 u, melted the middle of the stack at 5000 K, held it at 3200 K for 4.5 ps, cooled it to 1400 K in 9 ps and then to 100 K, and relaxed it. r²SCAN at 500 eV (PAW, Γ point, dipole correction) then relaxed it for up to 12 steps, towards 0.12 eV/Å. Atoms tagged 0 stayed where the potentials put them, and those tagged 2 moved as one body. The undoped stacks' and crystalline oxides' values were calculated beforehand in the DFT code, with the same PAW files. A threshold shift is the vacuum step of a blank, which is the same stack with a layer of HfO₂, less this stack's.", "check_against_measurements": "This method missed its check: for six elements, differences between mean shifts were 0.32 V off, where 0.25 was allowed and predicting no change gives 0.44. That supports a large change's direction, and not its size. The other quantities are unchecked. No measured shift was compared for Be. No measured shift was compared for Zr.", "limits": "There is no silicon channel, gate metal or fixed charge, and the layer was put at the interface by hand. The potentials have no explicit long-range electrostatics. PET-MAD's energies favour large dipoles more than r²SCAN's do, so it probably exaggerates differences between layers. The slab's free faces can set its gap. The melt's height is fixed by an assumed volume for each oxide, which the added thickness mostly repeats.", "note": "This is one small glass. Its step scatters from glass to glass by 0.6 to 1.2 V, depending on the layer, so only the mean of many is a prediction. A state's shares are as the DFT code divides it among the atoms, and another division would give other shares.", "zero_of_the_shifts": "The blank only adds HfO₂ to HfO₂, which should shift nothing, yet its vacuum step lies 0.26 ± 0.05 V from that of the stack with no layer, for an unknown cause. So the zero of these shifts is unsure by about that much, and those from the blank were mostly more negative than the measured ones.", "threshold_shift_of_all_cells_V": {"mean": 0.034, "standard_error": 0.067, "cells": 128, "mean_from_the_stack_with_no_layer": 0.299}, "r2SCAN": {"vacuum_step_hafnia_less_silica_eV": -1.252, "slab_gap_eV": 3.853, "highest_filled_state_shares": {"O": 0.96, "Si": 0.0, "Hf": 0.04, "Zr": 0.0, "Be": 0.0}, "lowest_empty_state_shares": {"O": 0.44, "Si": 0.0, "Hf": 0.53, "Zr": 0.02, "Be": 0.0}, "threshold_shift_V": 0.106, "largest_force_left_eV_per_angstrom": 0.057, "dopants": {"Be": {"effective_coordination_number": 3.02, "oxygen_bond_angstrom": 1.563, "share_of_its_oxygens_on_Si": 0.5, "share_of_its_oxygens_on_Hf": 0.58}, "Zr": {"effective_coordination_number": 4.82, "oxygen_bond_angstrom": 2.049, "share_of_its_oxygens_on_Si": 0.29, "share_of_its_oxygens_on_Hf": 0.71}}, "Si_O_Si_bridges": 42, "oxygens_on_one_Si": 12, "O_O_bonds": 0}, "structure_from_the_learned_potentials": {"cell_angstrom": [10.5, 10.5, 28.0], "elements": "O O O O O O O O O Si O O Si Si O Si Si Si O O O O O O O Si O O O O O Si O O O O O O O O O O Si Si Si O Si O O O Si O O O Si Si O O Si Si Si O Si O Si Si O O Si O Si Si O Hf O O Hf Hf Hf O O Hf Hf O O O O Hf O O O O Hf Hf Hf Hf Hf O O O O Hf Hf O O O Hf O Hf O O O Hf Hf O O Hf O O Hf O Hf O O O Hf Hf O O O O O O Hf O O O O O O O O O O O O Zr O O O O Zr O O Be O Be O Be Be O O Zr Zr", "tags": "01101110110101000101001000100111001000011100110111111101000100000100111121112212122111121122111111222112222212221121222222121221111122122212111111111111111111111111", "positions_angstrom": [[2.528, 2.356, 7.58], [2.848, 7.981, 10.832], [9.377, 0.638, 10.19], [9.384, 2.866, 5.307], [1.135, 1.805, 12.464], [0.387, 4.29, 11.624], [7.839, 4.458, 14.442], [5.701, 1.542, 7.965], [4.662, 2.207, 10.292], [1.67, 7.849, 9.752], [9.777, 0.232, 5.577], [0.755, 6.629, 10.344], [1.121, 2.605, 8.354], [9.074, 1.257, 13.848], [4.651, 5.591, 5.038], [5.046, 5.304, 8.192], [5.757, 1.38, 6.353], [9.846, 9.716, 9.588], [10.267, 6.33, 7.393], [8.746, 1.846, 12.363], [6.161, 8.542, 7.695], [0.676, 4.146, 8.198], [4.867, 9.495, 12.605], [8.3, 8.687, 6.026], [2.06, 7.514, 8.178], [2.782, 2.344, 5.962], [2.406, 10.042, 13.34], [6.246, 7.569, 5.252], [6.214, 5.723, 7.16], [9.076, 8.635, 10.492], [0.903, 9.302, 9.753], [10.184, 5.561, 10.918], [2.756, 3.814, 5.274], [6.211, 10.37, 5.878], [7.326, 2.276, 9.995], [10.495, 1.789, 7.513], [9.468, 9.701, 8.032], [2.093, 6.323, 5.868], [4.251, 1.66, 5.74], [5.533, 8.96, 10.152], [1.322, 2.382, 9.941], [7.254, 7.032, 9.738], [6.706, 8.83, 6.198], [8.045, 3.649, 5.894], [6.129, 9.371, 11.599], [2.913, 3.734, 11.733], [3.29, 5.213, 5.856], [7.084, 8.14, 12.114], [4.094, 1.62, 12.698], [4.797, 6.643, 9.067], [4.346, 2.828, 11.76], [5.698, 4.072, 8.971], [7.0, 0.198, 11.487], [9.034, 6.353, 11.794], [1.117, 7.121, 6.907], [8.109, 1.266, 10.989], [1.428, 1.684, 5.313], [7.371, 4.934, 5.066], [9.78, 4.975, 8.159], [1.415, 3.002, 11.459], [6.162, 5.963, 5.555], [6.855, 2.518, 5.917], [9.676, 9.382, 6.461], [8.59, 4.231, 7.334], [10.389, 1.69, 5.881], [5.946, 7.793, 9.111], [3.717, 4.89, 7.386], [0.492, 8.458, 6.216], [8.118, 7.48, 11.043], [9.271, 5.092, 9.664], [5.871, 2.498, 9.273], [1.339, 6.649, 15.092], [3.503, 9.086, 22.962], [5.799, 2.564, 19.114], [0.507, 8.296, 17.714], [7.662, 2.709, 18.526], [1.754, 2.686, 22.532], [1.755, 7.934, 22.53], [0.29, 2.301, 16.643], [7.006, 6.645, 22.899], [10.172, 2.621, 18.496], [3.503, 5.27, 21.432], [5.254, 7.934, 22.531], [6.454, 6.613, 14.768], [10.498, 5.423, 19.183], [4.795, 3.884, 18.138], [3.598, 0.121, 19.348], [0.008, 0.021, 21.431], [6.16, 9.731, 16.473], [4.288, 0.464, 14.846], [0.002, 3.836, 22.956], [5.253, 9.401, 21.143], [1.894, 9.758, 18.598], [5.271, 9.854, 18.402], [5.23, 5.991, 18.766], [2.765, 9.767, 15.414], [5.813, 4.693, 14.008], [2.113, 6.433, 13.64], [0.005, 6.647, 22.898], [3.506, 1.396, 22.905], [1.755, 4.15, 21.14], [10.131, 9.325, 16.165], [1.628, 6.552, 18.586], [8.757, 9.405, 21.139], [1.757, 1.423, 20.95], [8.758, 6.676, 20.944], [8.754, 2.684, 22.525], [0.005, 9.088, 22.956], [8.902, 1.032, 18.832], [7.002, 3.834, 22.952], [5.251, 1.422, 20.944], [7.006, 1.395, 22.895], [8.84, 4.508, 18.428], [3.688, 4.228, 16.405], [5.254, 6.673, 20.947], [5.332, 1.35, 17.628], [5.253, 2.684, 22.526], [8.754, 4.153, 21.137], [8.76, 1.425, 20.943], [0.004, 5.27, 21.43], [1.757, 6.672, 20.947], [7.005, 0.018, 21.43], [0.072, 10.486, 19.32], [3.504, 3.837, 22.958], [10.367, 6.065, 14.913], [7.004, 5.27, 21.43], [3.504, 0.019, 21.436], [2.083, 3.093, 16.602], [3.744, 4.553, 14.449], [9.478, 3.981, 16.517], [4.724, 6.033, 16.782], [3.316, 5.535, 19.243], [1.757, 9.398, 21.138], [8.756, 7.937, 22.527], [7.001, 0.177, 19.29], [3.504, 6.645, 22.902], [0.005, 1.395, 22.902], [5.252, 4.151, 21.136], [6.905, 4.998, 19.36], [7.005, 9.086, 22.956], [9.318, 0.579, 16.901], [2.717, 8.073, 19.05], [2.033, 6.021, 16.48], [9.816, 2.45, 14.712], [3.935, 8.166, 14.794], [4.468, 6.182, 12.722], [3.495, 7.873, 12.688], [1.368, 0.252, 16.617], [5.716, 7.878, 18.236], [7.627, 0.998, 14.556], [1.22, 8.312, 15.188], [5.45, 7.825, 16.029], [10.22, 0.064, 13.967], [5.494, 3.24, 15.519], [3.214, 5.339, 13.26], [8.081, 5.986, 17.316], [8.951, 3.658, 15.095], [3.641, 9.387, 17.133], [3.932, 0.265, 13.205], [1.104, 0.448, 13.113], [8.63, 8.272, 15.619], [5.58, 3.735, 12.319], [5.941, 1.174, 15.629], [8.449, 6.28, 15.448]]}, "structure_after_r2SCAN": {"cell_angstrom": [10.5, 10.5, 28.0], "elements": "O O O O O O O O O Si O O Si Si O Si Si Si O O O O O O O Si O O O O O Si O O O O O O O O O O Si Si Si O Si O O O Si O O O Si Si O O Si Si Si O Si O Si Si O O Si O Si Si O Hf O O Hf Hf Hf O O Hf Hf O O O O Hf O O O O Hf Hf Hf Hf Hf O O O O Hf Hf O O O Hf O Hf O O O Hf Hf O O Hf O O Hf O Hf O O O Hf Hf O O O O O O Hf O O O O O O O O O O O O Zr O O O O Zr O O Be O Be O Be Be O O Zr Zr", "tags": "01101110110101000101001000100111001000011100110111111101000100000100111121112212122111121122111111222112222212221121222222121221111122122212111111111111111111111111", "positions_angstrom": [[2.528, 2.356, 7.58], [2.814, 7.977, 10.807], [9.299, 0.625, 10.202], [9.384, 2.866, 5.307], [0.984, 1.802, 12.471], [0.308, 4.285, 11.612], [7.599, 4.443, 14.429], [5.701, 1.542, 7.965], [4.578, 2.195, 10.246], [1.629, 7.845, 9.74], [9.777, 0.232, 5.577], [0.712, 6.63, 10.339], [1.121, 2.605, 8.354], [8.87, 1.258, 13.843], [4.651, 5.591, 5.038], [5.046, 5.304, 8.192], [5.757, 1.38, 6.353], [9.8, 9.713, 9.598], [10.267, 6.33, 7.393], [8.609, 1.857, 12.356], [6.161, 8.542, 7.695], [0.676, 4.146, 8.198], [4.756, 9.457, 12.612], [8.3, 8.687, 6.026], [2.06, 7.514, 8.178], [2.782, 2.344, 5.962], [2.219, 10.012, 13.286], [6.246, 7.569, 5.252], [6.214, 5.723, 7.16], [9.018, 8.64, 10.497], [0.854, 9.29, 9.764], [10.129, 5.572, 10.915], [2.756, 3.814, 5.274], [6.211, 10.37, 5.878], [7.256, 2.266, 10.001], [10.495, 1.789, 7.513], [9.468, 9.701, 8.032], [2.093, 6.323, 5.868], [4.251, 1.66, 5.74], [5.47, 8.955, 10.144], [1.245, 2.338, 9.937], [7.211, 7.036, 9.739], [6.706, 8.83, 6.198], [8.045, 3.649, 5.894], [6.029, 9.351, 11.608], [2.802, 3.672, 11.689], [3.29, 5.213, 5.856], [7.006, 8.131, 12.114], [3.998, 1.551, 12.63], [4.77, 6.645, 9.052], [4.228, 2.785, 11.719], [5.678, 4.078, 8.986], [6.907, 0.175, 11.487], [8.983, 6.364, 11.79], [1.117, 7.121, 6.907], [8.015, 1.243, 10.985], [1.428, 1.684, 5.313], [7.371, 4.934, 5.066], [9.78, 4.975, 8.159], [1.304, 2.973, 11.449], [6.162, 5.963, 5.555], [6.855, 2.518, 5.917], [9.676, 9.382, 6.461], [8.59, 4.231, 7.334], [10.389, 1.69, 5.881], [5.912, 7.797, 9.106], [3.717, 4.89, 7.386], [0.492, 8.458, 6.216], [8.059, 7.487, 11.048], [9.239, 5.103, 9.649], [5.817, 2.5, 9.272], [1.088, 6.658, 15.055], [3.175, 9.069, 22.924], [5.491, 2.546, 19.065], [0.199, 8.281, 17.672], [7.34, 2.697, 18.449], [1.426, 2.668, 22.494], [1.426, 7.917, 22.491], [0.016, 2.298, 16.659], [6.677, 6.628, 22.86], [9.86, 2.601, 18.504], [3.175, 5.253, 21.393], [4.926, 7.916, 22.492], [6.205, 6.595, 14.772], [10.183, 5.404, 19.156], [4.495, 3.875, 18.11], [3.273, 0.112, 19.312], [-0.321, 0.003, 21.393], [5.871, 9.725, 16.449], [4.035, 0.461, 14.825], [-0.327, 3.819, 22.917], [4.924, 9.383, 21.104], [1.578, 9.746, 18.565], [4.952, 9.848, 18.37], [4.906, 5.987, 18.738], [2.507, 9.78, 15.39], [5.574, 4.679, 13.998], [1.905, 6.448, 13.626], [-0.324, 6.629, 22.86], [3.177, 1.379, 22.866], [1.426, 4.132, 21.102], [9.853, 9.321, 16.118], [1.308, 6.544, 18.55], [8.428, 9.387, 21.1], [1.428, 1.406, 20.912], [8.429, 6.658, 20.906], [8.426, 2.666, 22.486], [-0.323, 9.07, 22.918], [8.589, 1.022, 18.793], [6.673, 3.817, 22.913], [4.922, 1.404, 20.906], [6.677, 1.377, 22.857], [8.516, 4.504, 18.406], [3.404, 4.22, 16.381], [4.926, 6.655, 20.908], [5.019, 1.339, 17.583], [4.924, 2.667, 22.487], [8.425, 4.136, 21.099], [8.431, 1.407, 20.904], [-0.325, 5.252, 21.392], [1.428, 6.654, 20.908], [6.676, 0.001, 21.391], [-0.258, 10.453, 19.288], [3.176, 3.82, 22.919], [10.121, 6.061, 14.869], [6.675, 5.252, 21.391], [3.176, 0.002, 21.397], [1.798, 3.096, 16.6], [3.495, 4.504, 14.424], [9.188, 3.972, 16.518], [4.43, 6.029, 16.755], [2.992, 5.521, 19.2], [1.429, 9.381, 21.1], [8.427, 7.919, 22.488], [6.675, 0.184, 19.257], [3.176, 6.627, 22.863], [-0.324, 1.378, 22.863], [4.923, 4.134, 21.097], [6.583, 4.982, 19.32], [6.676, 9.068, 22.917], [9.029, 0.565, 16.877], [2.399, 8.06, 19.024], [1.764, 6.025, 16.445], [9.595, 2.449, 14.715], [3.697, 8.182, 14.788], [4.274, 6.163, 12.751], [3.34, 7.878, 12.696], [1.09, 0.26, 16.589], [5.414, 7.874, 18.218], [7.411, 0.995, 14.527], [0.964, 8.317, 15.159], [5.205, 7.809, 16.026], [10.019, 0.061, 13.949], [5.248, 3.218, 15.513], [3.004, 5.364, 13.284], [7.805, 6.0, 17.292], [8.714, 3.653, 15.084], [3.336, 9.375, 17.114], [3.757, 0.228, 13.191], [0.912, 0.428, 13.077], [8.364, 8.264, 15.572], [5.423, 3.716, 12.312], [5.699, 1.17, 15.6], [8.202, 6.265, 15.423]]}, "run_times": ["melt and quench of 2 cells with the learned potential PET-MAD, 64 runs (164 atoms): 2,131 to 5,766 s each on 4 vCPUs (AMD EPYC, Intel Xeon).", "r²SCAN relaxation, 128 runs (164 atoms): 101 to 643 s each on 16 vCPUs (AMD EPYC, Intel Xeon).", "HSE06 single point, 4 runs (164 atoms): 531 to 794 s each on 16 vCPUs (AMD EPYC, Intel Xeon)."]}